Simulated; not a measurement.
{"formula": "Sr6Se5S", "space_group": "C2/m", "property": "band gap under pressure", "method": {"name": "r²SCAN+rVV10, from cells of slightly less and more volume with the shape and atoms relaxed, at 0 K", "program": "dft", "known_error": "In our tests of r²SCAN on nine mostly stiff crystals without moments, the gap's dE/d ln V was on average 1.0 eV from the measured one and its dE/dP 7 meV per GPa, though a soft crystal's error per GPa can be many times that."}, "notes": ["The remaining notes are on the crystal's structure and ground state.", "The gap in r²SCAN+rVV10 is typically 20 to 30% too narrow, by our tests."], "values": {"gap_slope_with_pressure_meV_per_GPa": -44.0, "gap_slope_with_log_volume_eV": 2.11, "least_direct_gap_slope_with_log_volume_eV": 1.55, "hydrostatic_bulk_modulus_GPa": 47.9}, "structure": {"cell": {"a": 7.6, "b": 13.162, "c": 7.598, "beta": 109.48}, "sites": [["Sr", "4i", 0.2546, 0, 0.7468], ["Sr", "8j", 0.2464, 0.3361, 0.7473], ["Se", "2a", 0, 0, 0], ["Se", "4g", 0, 0.3324, 0], ["Se", "4h", 0, 0.1666, 0.5], ["S", "2d", 0, 0.5, 0.5]], "relaxed_in": "r²SCAN+rVV10", "starting_structure": "a calculated one from the Alexandria database"}, "ground_state": {"method": "r²SCAN+rVV10", "program": "dft", "energy_above_hull_meV_per_atom": 4, "band_gap_eV": 2.62, "magnetic_order": "none"}, "notes_on_the_results": {"notes": ["With 2% less and more volume (steps of 0.02 in ln V), and the shape and atoms relaxed, the pressure changes by +1.00 and −0.92 GPa, which is a bulk modulus of 47.9 GPa. Each 1% of volume changes a by 0.33%, b by 0.34% and c by 0.33%, and the angles too.", "The r²SCAN+rVV10 gap changes by −43 meV when squeezed and by +41 meV when stretched, so dE/d ln V is 2.11 eV and dE/dP is −44.0 meV per GPa.", "The least direct gap changes by −32 meV when squeezed and by +30 meV when stretched, so its dE/d ln V is 1.55 eV and its dE/dP is −32.4 meV per GPa."]}, "run_times": {"this_property": ["r²SCAN+rVV10 relaxation in a fixed cell, 7 runs (12 atoms, 5×5×5 k-mesh): from 12 s to 18 s (both of those: 1 step) on 16 vCPUs (AMD EPYC), summing to 1.7 min.", "r²SCAN+rVV10 single point with band energies (12 atoms, 3×3×3 k-mesh, bands at 26 k-points): 12 s on 4 vCPUs (AMD EPYC).", "r²SCAN+rVV10 single point with band energies, 2 runs (12 atoms, 3×3×3 k-mesh, bands at 45 k-points): 7 s each on 16 vCPUs (AMD EPYC).", "Together these used 32 vCPU-minutes."]}}